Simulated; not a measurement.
{"film": "NiAl", "face": "NiAl(100)", "precursor": "Ni(acac)2", "co_reactants": ["Al(CH3)3"], "abbreviations": {"Hacac": "acetylacetone (enol), C5H8O2", "acac": "acetylacetonate, C5H7O2"}, "about": "A calculated cycle of thermal atomic layer deposition (ALD), in growth on one face of the film itself, so it says nothing of nucleation on another material. Its values are calculated, and use a measurement only where they say so. The precursor and the process may never have been tried, and volatility wasn't calculated. * marks an adsorbed species, (g) a gas and (s) a solid. Formulas show which atoms are joined, and no multiple bonds.", "caveat": "In rev-vdW-DF2's tests of this slab with Cl, CO and an adatom, a finer k-mesh than the energies' moved an energy of adsorption by up to 0.02 eV (1.4%), a wider cell (where the site was the same) by 0.007 eV (0.4%), and more held layers by 0.03 eV (1.9%), where the percentages are of those energies' mean size.", "series": ["Thermal ALD on NiAl(100) with Al(CH3)3, in which the metal's precursor changes", "Thermal ALD on NiAl(100) from Ni(acac)2, in which the co-reactant changes", "Thermal ALD from Ni(acac)2 and Al(CH3)3, in which the film or its face changes"], "conditions": "Ni(acac)2 at 10 Pa for 2 s, then Al(CH3)3 at 100 Pa for 10 s, each followed by 5 s in vacuum. Single Al(CH3)3 units are in equilibrium with larger molecules, which are taken to land as such units with no barrier.", "method": {"slab": "The slab was cut from the crystal at rev-vdW-DF2's lattice (a = 2.881 Å), and is 8.6 Å thick, with its lowest 57% of atoms held and Al outermost. In rev-vdW-DF2 its surface energy is 26% above that of the lowest face that was tried, (110), at chemical potentials midway between those of the film's equilibria with its two neighbouring solids.", "dft": "Plane-wave PAW DFT in our DFT code. Each adsorbed fragment and each step was calculated alone on a slab about 11 to 14 Å wide. Learned potentials proposed poses and paths, and rev-vdW-DF2 gave the structures and the adsorbates' harmonic vibrations. r²SCAN+rVV10, optB88-vdW and RPBE are single points on those. optB88-vdW is close kin to rev-vdW-DF2, so their agreement shows little. RPBE has no dispersion, and can leave a molecule unbound on those structures, which acts as a false barrier to its landing, so its kinetics means little for bulky precursors.", "network": "The steps were listed by rule: the loss of each ligand, the scissions of small fragments, chosen transfers of H and of ligands, and the ways to volatile products. A step outside that list may be faster. A metal complex or silane that any of our cycles doses is taken only in the pose in which it lands, even where a step makes it on the face. Some have a form that is lower by 0.2 to about 2 eV, so such a step can be far too slow. A larger ligand breaks down only by the one or two routes that a rough search with the learned potential PET-MAD found easiest, and takes H in one order. That choice matters: for one Ru precursor, adding other cycles' carbon fragments cut the growth 7 to 600 times, and the precursor's own deposition thousands of times. The co-reactant by itself runs on all this cycle's steps, which depend on the precursor's ligands, so its own deposit, and whether growth counts as self-limited, can differ greatly between cycles on one face.", "rates": "Harmonic transition-state theory, on the adsorbates' own modes less a saddle's lowest, with those under 50 cm⁻¹ raised to that, and ideal gases with their full entropy. There's no tunnelling, and equivalent paths count once. Diffusion and a molecule's landing in its adsorbed state are assumed to have no barrier. An atom joins or leaves a solid, with no barrier, as a bare adatom. On a flat face a lone one usually lies well above the solid, so the last ligand may leave more easily at a real step or island. A metal atom can also do so with one of the face's O, as at a kink, and in a further run with one halogen. Either can give etching, which may or may not be real. Where DFT's layers of a compound film's own elements, or of Al or Zn, gather into islands, atoms also pass straight between those and the solids, which can speed etching as well as growth, though a step's values are a lone adatom's. Other atoms first have to leave theirs.", "simulation": "Our own mean-field rate equations, with 15 sites a nm² and nothing fitted to measurements, ran from the clean face for up to 100 cycles. Residues can go on building up for thousands, so even a growth that isn't marked as still changing may later fall, or stop. By-products never return, one with a metal, Si or B but no C or H leaves no faster than its vapour pressure in that functional allows (where it isn't also a reactant, and the calculated solids and 100 Pa of O2 can make it up; RPBE's is often many powers of ten above the others', and can give false etching), and the face keeps its structure. In a cycle, residues stay on top and block the face, and a solid that their chemical potentials favour is only noted. The precursor was also run by itself, on the steps that all its cycles on this face share, and once more with its metal's carbides, nitrides, oxides and phosphides free to grow and one atomic layer of the film within reach. Any carbon of its own can also become graphite, with no barrier, in a third such run, and in no other. In those three its own O, and its N except on a nitride, are crowded as its other fragments are. No other solid has a surface of its own, so the model can miss the growth of an oxide that ends a real window. The cycles ended sooner only where they repeated exactly, or were very slow to integrate. Any others are marked as still changing if their deposit varied by over 5% plus 0.005 atoms a nm² in the last 30, unless they swing. A swing's mean can depend on the time steps. The metal and each calculated compound of the film's two elements can grow, with no barrier to nucleation or to mixing, though a bare metal atom reaches a compound only through its pure solid, and one atomic layer of the earlier film can react in each cycle, or in the whole of a reactant's run by itself. Many windows rest on that depth. Bare foreign adatoms that are under 1e-20 a site name no solid, unless the face also holds islands of them, or bare carbon chains.", "crowding": "A fragment's binding weakens as in DFT's layers of it, or of one with the same two or more atoms other than H, and steeply beyond the densest, which a small cell can make too sharp for a large ligand. Any other, and NH3, is raised by the layer's spreading pressure times its van der Waals footprint, and if it's volatile by at most its binding. Any attraction in DFT's layers is left out, unless single atoms gather into islands. A gas with a calculated vapour pressure counts as volatile above 1e-4 Pa, a sharp switch that can itself start or stop the growth. Only this cycle's own layers lend their curves, so another cycle on this face may crowd the same fragment differently. A molecule that may lie on top of the layer takes almost no room, so one that evaporates slowly can pile up past a layer. A metal complex's saddle is raised as its reactants are, and any other by the mean of its two sides. There are no hydrogen bonds between unlike species, so NH3 and H2O are hindered too much. In 5678 of our rev-vdW-DF2 calculations of a fragment or a saddle in a layer of another, made after this rule was chosen, the mean rise was 0.52 eV, and 0.80 eV by this rule, whose mean error was 0.50 eV (77% of the rises' mean size). 40% of those layers were of O, CO, Cl or F, and 75% on pure metals. A full layer can jam, since a step's products need their whole size in it, which can give a false lack of growth. Growth can be very sensitive to those sizes: making one residue 7% smaller cut one cycle's a hundredfold, and giving fragments that differ only in H their own sizes, in place of one, moved some onsets by over 200 K, in several functionals alike. The model also assumes that H crowds only H, that bare metal atoms crowd only each other, that a co-reactant's own O, N, halogen, Si, B, Al or Zn species crowd only each other (but for O beside a halide or oxide precursor), and that all the rest crowd each other. In DFT's layers those groups do crowd each other. The assumption stands in for a real layer's defects and for reactions on top of it, so the groups' amounts can add up to more than a real face holds. One further run has a single group. Where a layer was calculated in two cells, and its lone fragment binds more strongly in the wider one than in the narrower, that gain is left out, as is any smaller repulsion."}, "checks_against_measurements": ["This model missed our pass mark against published processes (70% of each outcome right, and temperatures within 50 K, better than guessing their median and 75% in order). So did an earlier version, whose cases guided its changes. It ran at its own doses, on flat faces, and is fitted to no case, but wasn't built blind to any. Growth counted, self-limited or not, at any temperature that the paper tried, unless one foreign solid stayed favoured. The figures are rev-vdW-DF2's. Its new cases are too few for a pass. Of 6 processes that grew the metal, it grew it in 3, but all of those are just old cases with one more dose. In 6 that grew an oxide or a nitride, it grew no metal, but nothing else either. For 7 precursors, its temperatures of decomposition were a mean 219 K from the published ones (42% of the absolute temperature; +162 K with its sign), or 120 K (23%; +40 K) if their carbon can become graphite, against 85 K for guessing their median. Many of the published ones are only upper bounds, and one is disputed. On the old cases, which are no test of the changes, it grew the metal in 19 of the 24 that did (RPBE in 4, and rev-vdW-DF2 in 2 if every adsorbate crowds every other), and wrongly in 3 of the 11 that didn't. It was off by 78 K (16%; +58 K) in 18 lowest reported temperatures of growth, against 47 K for guessing, and by 267 K (50%; +255 K) in 8 of decomposition, or 126 K (24%; +37 K) with graphite, against 86 K. Temperatures outside 50 to 650 °C count as those ends, and without graphite 9 of the 15 precursors didn't decompose below 650 °C. Most of the processes that grew the metal burn the ligands of Ru, Rh or Ir, and none confirms the model's growth from a chloride, or of a silicide or an aluminide.", "The model also missed our pass mark on published processes for Co, Cu, Ni, Pt, W and four nitrides, with no silicide or aluminide among them. They were listed beforehand, but the model was then changed after runs on closely related cycles, and a few weren't calculated. In rev-vdW-DF2 it grew the metal in 13 of 15 that did (7 if every adsorbate crowds every other, and 4 in RPBE), though two of those were only a Cu precursor's own decomposition. The count stayed at 13 until more of nitrogen's steps were added, which made it 14, but that came after these results had been seen, so the gain is no test. It grew the metal in just 2 of 12 more that had been set aside as poorer tests. It grew a conducting nitride in 2 of 10 that did, and only from 450 °C. Of 28 that gave an oxide, another nitride or nothing, it wrongly grew the conductor in 11 (4 with that crowding), and nothing in 14. With O₂ or O₃ as the only co-reactant, all 12 processes of Co, Cu, Ni and W really gave oxides, but it gave the metal in 7. It was off by a mean 122 K (23% of the absolute temperature; +89 K with its sign) in 11 lowest reported temperatures of growth, most of all on the nitrides, against 79 K for guessing their median. In 11 temperatures of decomposition, many only bounds and none on Cu or Ni, it was off by 264 K (51%; +264 K), or 135 K (26%; +84 K) with graphite, against 66 K. Those figures count as 650 °C the 2 that didn't grow below that, and the 7 that didn't decompose (1 with graphite).", "Against the tabulated enthalpies of 26 whole reactions of 12 precursors (halides, carbonyls and RuO₄), for each molecule of precursor, the mean absolute error was 1.57 eV (47% of the mean size) in rev-vdW-DF2, 1.59 (47%) in r²SCAN+rVV10, 1.94 (57%) in optB88-vdW and 1.76 (52%) in RPBE. Every one was too far uphill in every method, so the methods' spread doesn't show this error. VASP repeated three of them in all but RPBE, and was a further 0.05 to 0.36 eV uphill (2% to 13% of the error). In rev-vdW-DF2, 93 differences between them of over 0.3 eV (5.1 on average) were 15% off, and 95% had the right sign. So rev-vdW-DF2 missed our pass mark (0.5 eV and 15%). For 3 that burn two precursors' ligands, the mean absolute error was 5.53 eV (8.9% of the mean size) in rev-vdW-DF2, 4.46 (7.1%) in r²SCAN+rVV10, 5.67 (9.1%) in optB88-vdW and 4.88 (7.8%) in RPBE. So rev-vdW-DF2 missed our pass mark (the same).", "Against 15 barriers of small molecules on Ru, Rh, Ir and NiAl, derived from measurements (three are those of functionals that match molecular beams, one of them RPBE), the mean absolute error was 0.41 eV (46% of the mean size) in rev-vdW-DF2, 0.50 (55%) in r²SCAN+rVV10, 0.35 (39%) in optB88-vdW and 0.16 (18%) in RPBE. On average rev-vdW-DF2 put the 7 from the gas 0.56 eV (77%) too low, the 5 splittings on the surface 0.29 eV (31%) too low and the 3 recombinations 0.28 eV (22%) too high. In rev-vdW-DF2, 29 differences between them of over 0.2 eV (0.87 on average) were 58% off, and 86% had the right sign. So rev-vdW-DF2 missed our pass mark (0.2 eV and 25%, with differences under 50% off and 85% right in sign). RPBE met it. Trends between faces are barely tested. No measured case had a halogen, a precursor or a large ligand, or was on Mo or a silicide.", "Against 9 binding energies of H, O and small molecules on Ru, Rh and Ir, derived from measurements, the mean absolute error was 0.33 eV (29% of the mean size) in rev-vdW-DF2, 0.49 (43%) in r²SCAN+rVV10, 0.33 (29%) in optB88-vdW and 0.29 (25%) in RPBE. In rev-vdW-DF2, all of them were too strong. RPBE's error is mostly that of NH₃ and two alkanes, which it binds too weakly or not at all. In rev-vdW-DF2, 7 differences between them of over 0.2 eV (0.61 on average) were 25% off, and 100% had the right sign. So rev-vdW-DF2 missed our pass mark (0.2 eV and 25%, with differences under 50% off and 85% right in sign). Trends between faces are barely tested. No measured case had a halogen, a precursor or a large ligand, or was on Mo or a compound."], "this_network": {"fragments": 72, "steps": {"with a saddle": 94, "with no saddle on their lowest proposed path": 2, "with an estimated top": 6}, "layers": 14}, "how_steps_are_given": "Each functional's list is the reaction energy and the barrier (electronic, in eV), and log10 of the rate constant per second at 200, 300 and 400 °C. All are for the bare face, and count from reactants that lie apart, so crowding changes them. A rate is the constant times each reactant's coverage, and a landing's is for one site at its dose's pressure. The bonds and the prefactor are rev-vdW-DF2's, and the prefactor goes with the electronic barrier at 300 °C. The lists of fastest steps rank only scissions, chosen transfers and desorption, and not additions or most other reverse steps, which may be faster.", "cycle": {"simulation": "rev-vdW-DF2's at 400 °C", "outcome": "the cycles deposit an excess of the co-reactant's metal, with solid C favoured; the co-reactant by itself, from the clean face, goes on depositing its own metal", "route": "A closed route for one unit of film, which doesn't run at any useful rate. It's pieced together from the commonest steps in any of that simulation's cycles, with a preference for taking up a co-reactant and for ordinary by-products.", "net": {"reaction": "Ni(acac)2(g) + Al(CH3)3(g) → NiAl(s) + CH2CCHCCH(g) + CH3CHO(g) + CH3CCH(g) + 3 CO(g) + 11/2 H2(g)", "electronic energy, and free energy at 200, 300 and 400 °C with each gas at 1 bar, in eV": {"rev-vdW-DF2": [10.53, 2.67, 1.34, 0.0], "r²SCAN+rVV10": [11.8, 3.95, 2.61, 1.27], "optB88-vdW": [10.47, 2.61, 1.28, -0.06], "RPBE": [9.24, 1.39, 0.05, -1.29]}, "agreement": "The functionals agree on the sign at 300 °C, where they differ by up to 2.56 eV, or 194% of its mean size.", "by_other_methods": {"about": "Enthalpy at 298 K, partly from measurement. The gases and the solid's free atoms are in each method, in Gaussians, with rev-vdW-DF2's vibrations. The atoms condense by their elements' measured enthalpies of sublimation (CRC Handbook, 2000), and a compound forms from its elements in rev-vdW-DF2. It has no spin–orbit coupling, whose lowering of a heavy atom would put deposition further downhill. No rate or simulation uses it. Against the tabulated enthalpies of 12 reductions of gaseous halides and oxides by H₂, the mean absolute error was 0.46 eV (20% of the mean size) in ωB97M-V, 0.55 (23%) in ωB97M(2) and 0.35 (15%) in CCSD(T). So ωB97M-V missed our pass mark (0.5 eV and 15%). On the 26 reactions by which the slabs' methods were checked, the mean absolute error was 0.72 eV (21% of the mean size) in ωB97M-V, 0.85 (25%) in ωB97M(2) and 0.32 (9.4%) in CCSD(T). On the 3 that burn ligands, the mean absolute error was 1.68 eV (2.7% of the mean size) in ωB97M-V, 1.68 (2.7%) in ωB97M(2) and 0.32 (2.1%) in CCSD(T) (on the 1 that gave a value). No scored case had Rh or Ir. The double hybrid ωB97M(2) can break down on Ni and Co complexes: it gives 4.0 eV for Ni(CO)4 → Ni + 4 CO, over twice CCSD(T)'s 1.9. No scored case had Co.", "enthalpy_at_25_°C_eV": {"CCSD(T)": 8.32, "ωB97M-V": 8.53, "ωB97M(2)": 9.0}}}, "doses": [{"dose": "Ni(acac)2", "sum": "Ni(acac)2(g) + Al* → NiAl(s) + CH2CCHCCH(g) + CH3CHO(g) + CH3CCH(g) + H2(g) + 3 O*", "steps": [{"step": "Ni(acac)2(g) → Ni(acac)2*", "rev-vdW-DF2": [-6.69, 0.0, 3.7, 3.7, 3.6], "r²SCAN+rVV10": [-7.03, 0.0, 3.7, 3.7, 3.6], "optB88-vdW": [-6.88, 0.0, 3.7, 3.7, 3.6], "RPBE": [-3.77, 0.0, 3.7, 3.7, 3.6]}, {"step": "Ni(acac)2* → Ni(acac)* + acac*", "rev-vdW-DF2": [-0.8, 0.35, 9.2, 9.9, 10.3], "r²SCAN+rVV10": [-0.6, 0.47, 8.0, 8.8, 9.4], "optB88-vdW": [-0.92, 0.34, 9.4, 10.0, 10.4], "RPBE": [-0.91, 0.35, 9.2, 9.8, 10.3], "bonds_at_the_saddle": "Ni–O 2.77 Å", "log10_prefactor": 12.9}, {"step": "Ni(acac)* → Ni* + acac*", "rev-vdW-DF2": [-0.41, 0.23, 10.3, 10.7, 11.0], "r²SCAN+rVV10": [-0.22, 0.27, 9.9, 10.4, 10.7], "optB88-vdW": [-0.51, 0.23, 10.2, 10.7, 11.0], "RPBE": [-0.31, 0.22, 10.4, 10.8, 11.1], "bonds_at_the_saddle": "Ni–O 2.24 Å", "log10_prefactor": 12.7}, {"step": "acac* → CH3CCHC(CH3)O* + O*", "rev-vdW-DF2": [-0.98, 0.25, 10.6, 11.0, 11.4], "r²SCAN+rVV10": [-1.04, 0.26, 10.5, 11.0, 11.3], "optB88-vdW": [-1.03, 0.19, 11.3, 11.6, 11.8], "RPBE": [-1.25, 0.22, 10.9, 11.3, 11.6], "bonds_at_the_saddle": "C–O 2.06 Å", "log10_prefactor": 13.3}, {"step": "acac* → CH3C(CH)O* + CH3CO*", "rev-vdW-DF2": [-0.49, 0.42, 9.3, 10.2, 10.8], "r²SCAN+rVV10": [-0.61, 0.32, 10.4, 11.1, 11.5], "optB88-vdW": [-0.53, 0.43, 9.3, 10.1, 10.7], "RPBE": [-0.87, 0.11, 12.7, 12.9, 13.1], "bonds_at_the_saddle": "C–C 2.23 Å", "log10_prefactor": 13.9}, {"step": "CH3CCHC(CH3)O* → CH3CCHCCH3* + O*", "rev-vdW-DF2": [-1.27, 0.45, 8.7, 9.5, 10.0], "r²SCAN+rVV10": [-1.32, 0.5, 8.2, 9.0, 9.6], "optB88-vdW": [-1.42, 0.33, 10.0, 10.5, 10.9], "RPBE": [-1.23, 0.51, 8.0, 8.9, 9.6], "bonds_at_the_saddle": "C–O 2.01 Å", "log10_prefactor": 13.4}, {"step": "CH3CCHCCH3* → CH3CCHCCH2* + H*", "rev-vdW-DF2": [0.12, 1.2, 1.5, 3.4, 4.8], "r²SCAN+rVV10": [0.18, 1.26, 0.8, 2.9, 4.4], "optB88-vdW": [0.07, 1.2, 1.4, 3.4, 4.8], "RPBE": [0.21, 1.31, 0.3, 2.5, 4.0], "bonds_at_the_saddle": "C–H 1.87 Å", "log10_prefactor": 14.0}, {"step": "CH3CCHCCH2* → CH3CCHCCH* + H*", "rev-vdW-DF2": [0.05, 1.06, 4.0, 5.7, 6.9], "r²SCAN+rVV10": [0.1, 1.11, 3.4, 5.2, 6.5], "optB88-vdW": [-0.01, 1.06, 4.0, 5.7, 6.9], "RPBE": [0.08, 1.12, 3.4, 5.2, 6.5], "bonds_at_the_saddle": "C–H 1.78 Å", "log10_prefactor": 15.0}, {"step": "CH3CCHCCH* → CH2CCHCCH* + H*", "rev-vdW-DF2": [-0.02, 0.89, 4.8, 6.2, 7.2], "r²SCAN+rVV10": [-0.12, 0.88, 4.8, 6.2, 7.2], "optB88-vdW": [-0.03, 0.9, 4.7, 6.1, 7.1], "RPBE": [0.13, 1.02, 3.4, 5.0, 6.2], "bonds_at_the_saddle": "C–H 1.66 Å", "log10_prefactor": 14.0}, {"step": "CH2CCHCCH* → CH2CCHCCH(g)", "rev-vdW-DF2": [4.55, 4.55, -28.0, -19.6, -13.8], "r²SCAN+rVV10": [4.85, 4.85, -31.3, -22.3, -16.0], "optB88-vdW": [4.56, 4.56, -28.2, -19.7, -13.8], "RPBE": [3.36, 3.36, -15.4, -9.2, -4.9], "log10_prefactor": 20.3}, {"step": "CH3C(CH)O* → CH3CCH* + O*", "rev-vdW-DF2": [-0.8, 0.57, 6.5, 7.5, 8.1], "r²SCAN+rVV10": [-0.64, 0.79, 4.2, 5.5, 6.5], "optB88-vdW": [-0.94, 0.42, 8.1, 8.8, 9.3], "RPBE": [-0.67, 0.75, 4.6, 5.9, 6.8], "bonds_at_the_saddle": "C–O 1.85 Å", "log10_prefactor": 12.5}, {"step": "CH3CCH* → CH3CCH(g)", "rev-vdW-DF2": [2.89, 2.89, -12.7, -7.4, -3.8], "r²SCAN+rVV10": [2.96, 2.96, -13.5, -8.1, -4.3], "optB88-vdW": [2.94, 2.94, -13.3, -7.9, -4.2], "RPBE": [2.15, 2.15, -4.9, -0.9, 1.8], "log10_prefactor": 17.9}, {"step": "CH3CO* + H* → CH3CHO*", "rev-vdW-DF2": [0.29, 0.89, 3.6, 5.3, 6.5], "r²SCAN+rVV10": [0.27, 0.89, 3.7, 5.3, 6.5], "optB88-vdW": [0.35, 0.98, 2.7, 4.5, 5.8], "RPBE": [0.24, 0.8, 4.6, 6.1, 7.2], "bonds_at_the_saddle": "C–H 1.71 Å", "log10_prefactor": 13.2}, {"step": "CH3CHO* → CH3CHO(g)", "rev-vdW-DF2": [2.47, 2.47, -7.5, -3.1, 0.0], "r²SCAN+rVV10": [2.68, 2.68, -9.8, -4.9, -1.6], "optB88-vdW": [2.59, 2.59, -8.8, -4.1, -0.9], "RPBE": [1.64, 1.64, 1.3, 4.2, 6.2], "log10_prefactor": 18.6}, {"step": "2 H* → H2*", "rev-vdW-DF2": [1.0, 1.2, 0.7, 2.9, 4.5], "r²SCAN+rVV10": [1.13, 1.35, -0.9, 1.6, 3.4], "optB88-vdW": [1.07, 1.28, -0.2, 2.2, 3.9], "RPBE": [0.84, 1.16, 1.1, 3.3, 4.8], "bonds_at_the_saddle": "H–H 0.83 Å", "log10_prefactor": 13.5}, {"step": "H2* → H2(g)", "rev-vdW-DF2": [0.04, 0.04, 11.3, 11.2, 11.1], "r²SCAN+rVV10": [0.03, 0.03, 11.4, 11.3, 11.2], "optB88-vdW": [0.05, 0.05, 11.2, 11.1, 11.0], "RPBE": [0.0, 0.0, 11.7, 11.5, 11.4], "log10_prefactor": 11.5}, {"step": "Ni* → Ni(s)", "reaction_energy_eV": {"rev-vdW-DF2": 0.21, "r²SCAN+rVV10": -0.05, "optB88-vdW": 0.28, "RPBE": 0.38}}, {"step": "Ni(s) + Al* → NiAl(s)", "reaction_energy_eV": {"rev-vdW-DF2": -0.79, "r²SCAN+rVV10": -0.84, "optB88-vdW": -0.71, "RPBE": -0.78}}]}, {"dose": "Al(CH3)3", "sum": "Al(CH3)3(g) + 3 O* → Al* + 3 CO(g) + 9/2 H2(g)", "steps": [{"step": "Al(CH3)3(g) → Al(CH3)3*", "rev-vdW-DF2": [-1.49, 0.0, 5.0, 4.9, 4.9], "r²SCAN+rVV10": [-1.74, 0.0, 5.0, 4.9, 4.9], "optB88-vdW": [-1.47, 0.0, 5.0, 4.9, 4.9], "RPBE": [-0.5, 0.0, 3.9, 3.2, 2.8]}, {"step": "Al(CH3)3* → Al(CH3)2* + CH3*, with no saddle by assumption", "note": "Many starts of Al(CH3)3* fell apart as they relaxed on the learned potential PET-MAD, so the simulation lets it split and rejoin with no saddle, beside any path that has one. DFT didn't test that.", "reaction_energy_eV": {"rev-vdW-DF2": -0.74, "r²SCAN+rVV10": -0.69, "optB88-vdW": -0.77, "RPBE": -0.96}}, {"step": "Al(CH3)2* → Al(CH3)* + CH3*", "rev-vdW-DF2": [-0.82, 0.06, 11.9, 12.0, 12.1], "r²SCAN+rVV10": [-0.79, 0.16, 10.8, 11.1, 11.3], "optB88-vdW": [-0.89, 0.01, 12.4, 12.4, 12.4], "RPBE": [-0.97, 0.07, 11.7, 11.9, 12.0], "bonds_at_the_saddle": "Al–C 2.98 Å", "log10_prefactor": 12.5}, {"step": "Al(CH3)* → Al* + CH3*", "note": "Its top isn't a converged saddle, but is held where a learned potential's was.", "rev-vdW-DF2": [-0.22, 0.78, 3.4, 4.8, 5.8], "r²SCAN+rVV10": [-0.27, 0.82, 3.0, 4.5, 5.5], "optB88-vdW": [-0.23, 0.81, 3.1, 4.6, 5.6], "RPBE": [0.01, 1.11, 0.0, 2.0, 3.4], "log10_prefactor": 11.7}, {"step": "CH3* → CH2* + H*", "times": "3", "rev-vdW-DF2": [-0.2, 1.3, -0.3, 1.8, 3.4], "r²SCAN+rVV10": [-0.18, 1.35, -0.9, 1.4, 2.9], "optB88-vdW": [-0.26, 1.34, -0.7, 1.5, 3.0], "RPBE": [-0.08, 1.41, -1.5, 0.8, 2.5], "bonds_at_the_saddle": "C–H 1.59 Å", "log10_prefactor": 13.2}, {"step": "CH2* → CH* + H*", "times": "3", "rev-vdW-DF2": [0.05, 1.64, -2.3, 0.5, 2.5], "r²SCAN+rVV10": [0.01, 1.76, -3.5, -0.5, 1.6], "optB88-vdW": [0.02, 1.67, -2.6, 0.3, 2.3], "RPBE": [0.07, 1.71, -3.0, -0.1, 2.0], "bonds_at_the_saddle": "C–H 1.61 Å", "log10_prefactor": 15.0}, {"step": "CH* → C* + H*", "times": "3", "rev-vdW-DF2": [-0.13, 1.45, -1.0, 1.5, 3.3], "r²SCAN+rVV10": [-0.22, 1.47, -1.2, 1.3, 3.1], "optB88-vdW": [-0.16, 1.49, -1.5, 1.1, 2.9], "RPBE": [0.04, 1.63, -3.0, -0.1, 1.9], "bonds_at_the_saddle": "C–H 1.73 Å", "log10_prefactor": 14.2}, {"step": "C* + O* → CO*", "times": "3", "rev-vdW-DF2": [1.71, 2.16, -10.1, -6.1, -3.3], "r²SCAN+rVV10": [1.8, 2.32, -11.8, -7.5, -4.5], "optB88-vdW": [1.84, 2.23, -10.8, -6.7, -3.8], "RPBE": [1.76, 2.22, -10.7, -6.6, -3.7], "bonds_at_the_saddle": "C–O 2.03 Å", "log10_prefactor": 12.9}, {"step": "CO* → CO(g)", "times": "3", "rev-vdW-DF2": [1.83, 1.83, -2.1, 1.2, 3.5], "r²SCAN+rVV10": [2.04, 2.04, -4.4, -0.7, 1.9], "optB88-vdW": [1.85, 1.85, -2.3, 1.0, 3.4], "RPBE": [1.1, 1.1, 5.6, 7.6, 8.9], "log10_prefactor": 17.3}, {"step": "2 H* → H2*", "times": "9/2", "values": "as above"}, {"step": "H2* → H2(g)", "times": "9/2", "values": "as above"}]}]}, "competing_reactions": {"fastest_steps_of_each_reactant_and_ligand": {"Ni(acac)2*": [{"step": "Ni(acac)2* → Ni(acac)* + acac*", "values": "as above"}, {"step": "Ni(acac)2* → Ni(CH3C(O)CHC(CH2)O)(acac)* + H*", "rev-vdW-DF2": [-0.5, 0.84, 5.4, 6.7, 7.6], "r²SCAN+rVV10": [-0.54, 0.96, 4.1, 5.6, 6.7], "optB88-vdW": [-0.58, 0.81, 5.7, 6.9, 7.7], "RPBE": [-0.48, 0.92, 4.6, 6.0, 7.0], "bonds_at_the_saddle": "C–H 1.67 Å", "log10_prefactor": 14.0}, {"step": "Ni(acac)2* + H* → Ni(acac)* + Hacac*", "note": "Its top isn't a converged saddle, but is held where a learned potential's was.", "rev-vdW-DF2": [0.01, -14.9, -9.9, -6.5], "r²SCAN+rVV10": [0.09, 2.7, -15.6, -10.5, -7.0], "optB88-vdW": [0.08, 2.75, -16.1, -11.0, -7.3], "RPBE": [-0.29, 2.56, -14.1, -9.2, -5.9], "log10_prefactor": 13.2}, {"step": "Ni(acac)2* → Ni(acac)2(g)", "rev-vdW-DF2": [6.69, 6.69, -50.5, -37.9, -29.1], "r²SCAN+rVV10": [7.03, 7.03, -54.1, -40.9, -31.6], "optB88-vdW": [6.88, 6.88, -52.5, -39.6, -30.5], "RPBE": [3.77, 3.77, -19.4, -12.2, -7.3], "log10_prefactor": 20.9}], "Al(CH3)3*": [{"step": "Al(CH3)3* → Al(CH3)2* + CH3*", "rev-vdW-DF2": [-0.74, 0.01, 12.4, 12.4, 12.4], "r²SCAN+rVV10": [-0.69, 0.13, 11.2, 11.4, 11.6], "optB88-vdW": [-0.77, 0.0, 12.7, 12.6, 12.6], "RPBE": [-0.96, 0.0, 13.0, 12.9, 12.9], "bonds_at_the_saddle": "Al–C 3.02 Å", "log10_prefactor": 12.5}, {"step": "Al(CH3)3* → Al(CH3)3(g)", "rev-vdW-DF2": [1.49, 1.49, 3.5, 6.1, 7.9], "r²SCAN+rVV10": [1.74, 1.74, 0.9, 3.9, 6.0], "optB88-vdW": [1.47, 1.47, 3.7, 6.2, 8.0], "RPBE": [0.5, 0.5, 13.0, 13.1, 13.1], "log10_prefactor": 19.2}], "acac*": [{"step": "acac* → CH3CCHC(CH3)O* + O*", "values": "as above"}, {"step": "acac* → CH3C(CH)O* + CH3CO*", "values": "as above"}, {"step": "acac* → CH3C(O)CHC(CH2)O* + H*", "rev-vdW-DF2": [-0.83, 0.74, 6.4, 7.5, 8.4], "r²SCAN+rVV10": [-0.97, 0.8, 5.8, 7.1, 8.0], "optB88-vdW": [-0.81, 0.78, 6.0, 7.2, 8.1], "RPBE": [-0.76, 0.73, 6.5, 7.6, 8.4], "bonds_at_the_saddle": "C–H 1.58 Å", "log10_prefactor": 14.1}], "CH3*": [{"step": "CH3* → CH2* + H*", "values": "as above"}, {"step": "CH3* → CH3(g)", "rev-vdW-DF2": [2.71, 2.71, -12.1, -7.3, -4.0], "r²SCAN+rVV10": [2.61, 2.61, -11.1, -6.5, -3.3], "optB88-vdW": [2.72, 2.72, -12.2, -7.4, -4.1], "RPBE": [2.31, 2.31, -7.9, -3.9, -1.0], "log10_prefactor": 16.5}]}, "the_precursor_alone": {"about": "One dose and purge of the precursor on the clean face at 400 °C, in rev-vdW-DF2's simulation.", "gases_given_off_less_taken_up_per_nm2": {"H2(g)": 4.8, "Ni(acac)2(g)": -2.6, "CH3CCH(g)": 1.7, "CH3CHO(g)": 1.0, "C2H2(g)": 0.71, "CH2CCHCCH(g)": 0.49}, "left_on_each_nm2": {"O*": 6.8, "Ni*": 3.9, "CHCCHCC*": 1.7, "Al(acac)*": 1.3}, "doubt": "For its gases to leave at 400 °C, the model's crowding has to weaken their binding: CH2CCHCCH's by at least 1.7 eV. On a real face they may stay, or react in another way.", "one_of_its_routes": "2 NiAl(s) + Ni(acac)2(g) → 2 Al(acac)* + 3 Ni*", "steps": [{"step": "Ni(acac)2(g) → Ni(acac)2*", "values": "as above"}, {"step": "Ni(acac)2* → Ni(acac)* + acac*", "values": "as above"}, {"step": "Ni(acac)* → Ni* + acac*", "values": "as above"}, {"step": "Al* + acac* → Al(acac)*", "times": "2", "note": "Its top is the highest of several saddles.", "rev-vdW-DF2": [0.66, 1.05, 2.2, 4.2, 5.7], "r²SCAN+rVV10": [0.66, 1.21, 0.5, 2.8, 4.5], "optB88-vdW": [0.73, 1.06, 2.1, 4.2, 5.6], "RPBE": [0.7, 1.08, 1.9, 4.0, 5.5], "bonds_at_the_saddle": "Al–O 1.88 Å", "log10_prefactor": 13.5}, {"step": "1/4 Ni3Al4(s) → 3/4 Ni(s) + Al*", "times": "8/3", "reaction_energy_eV": {"rev-vdW-DF2": 0.59, "r²SCAN+rVV10": 0.63, "optB88-vdW": 0.53, "RPBE": 0.58}}, {"step": "Ni(s) → Ni*", "times": "2", "reaction_energy_eV": {"rev-vdW-DF2": -0.21, "r²SCAN+rVV10": 0.05, "optB88-vdW": -0.28, "RPBE": -0.38}}, {"step": "3 NiAl(s) + Al* → Ni3Al4(s)", "times": "2/3", "reaction_energy_eV": {"rev-vdW-DF2": 0.03, "r²SCAN+rVV10": 0.0, "optB88-vdW": 0.02, "RPBE": 0.04}}]}, "by_thermodynamics": {"about": "Each reactant's most favourable overall reaction by itself or with the film, whatever its rate, among the calculated solids and this network's gases, by rev-vdW-DF2's free energy at 300 °C.", "Ni(acac)2": {"reaction": "49/6 NiAl(s) + Ni(acac)2(g) → 11/6 Ni5Al3(s) + 4/3 Al2O3(s) + 13/2 C(s) + 7/2 CH4(g)", "electronic energy, and free energy at 200, 300 and 400 °C with each gas at 1 bar, in eV": {"rev-vdW-DF2": [-14.04, -14.95, -15.09, -15.22], "r²SCAN+rVV10": [-14.56, -15.47, -15.61, -15.74], "optB88-vdW": [-14.87, -15.79, -15.92, -16.05], "RPBE": [-11.12, -12.04, -12.17, -12.3]}, "agreement": "The functionals agree on the sign at 300 °C, where they differ by up to 3.75 eV, or 26% of its mean size."}, "Al(CH3)3": {"reaction": "2 NiAl(s) + Al(CH3)3(g) → Ni2Al3(s) + 3/4 C(s) + 9/4 CH4(g)", "electronic energy, and free energy at 200, 300 and 400 °C with each gas at 1 bar, in eV": {"rev-vdW-DF2": [-1.76, -2.04, -2.1, -2.16], "r²SCAN+rVV10": [-1.78, -2.06, -2.12, -2.18], "optB88-vdW": [-1.71, -1.98, -2.04, -2.1], "RPBE": [-1.58, -1.86, -1.92, -1.98]}, "agreement": "The functionals agree on the sign at 300 °C, where they differ by up to 0.20 eV, or 10% of its mean size."}}, "decomposition_in_the_gas": {"method": "Single points in Gaussian bases in our DFT code, on PBE0-D3(BJ) structures, for the single steps that a search with the learned potential OrbMol-v2 found likeliest. Saddles have transition-state theory's rates, and bonds that break without one a ceiling, from rejoining at every collision. The rates are for 10 Pa of the vapour in 100 Pa of N2, and are forward ones alone, so less is lost where the products rejoin. Surfaces, chains and routes of several steps aren't counted, and can be far faster. Against 5 measured rates of silanes' and aluminium alkyls' eliminations at high pressure, the rates were off by a mean factor of 18.1 in ωB97M-V, 19.8 in PBE0-D3(BJ) and 86.0 in r²SCAN-D4. As free-energy barriers, in ωB97M-V, 8 differences between them of over 0.2 eV (0.68 on average) were 29% off, and 100% had the right sign. So ωB97M-V missed our pass mark (tenfold, with differences under 50% off and 85% right in sign). No transition metal's rate was checked, nor the slowing at low pressure. These rates aren't in the simulation.", "Ni(acac)2": {"fastest_at_400_°C": "Ni(acac)2 → Ni(acac)(CH3) + CH3C(O)CHCO", "doubts": ["Some of these results are doubtful; see the notes after them."], "log10 of a ceiling on the calculated channels' forward rate per second at 200, 300 and 400 °C": {"ωB97M-V": [-10.2, -6.0, -3.0], "PBE0-D3(BJ)": [-9.4, -5.3, -2.4], "r²SCAN-D4": [-10.0, -4.3, -0.3], "ωB97M(2)": [-12.4, -6.2, -1.9], "CCSD(T)": [-10.5, -4.7, -0.6]}, "notes_on_the_results": {"doubts": ["The fastest channel, Ni(acac)2 → Ni(acac)(CH3) + CH3C(O)CHCO, needs a change of spin, so its real rate may be lower by many powers of ten.", "ωB97M-V's barrier of Ni(acac)2 → Ni(acac)(CH3) + CH3C(O)CHCO is 31 kJ/mol above CCSD(T)'s 192 (both electronic), so the main value is unsure."]}}, "Al(CH3)3": {"fastest_at_400_°C": "Al(CH3)3 → Al(CH3)2 + CH3", "log10 of a ceiling on the calculated channels' forward rate per second at 200, 300 and 400 °C": {"ωB97M-V": [-21.6, -14.8, -9.9], "PBE0-D3(BJ)": [-18.9, -12.6, -8.1], "r²SCAN-D4": [-17.6, -11.4, -7.1], "ωB97M(2)": [-21.1, -14.3, -9.6], "CCSD(T)": [-20.3, -13.7, -9.0]}}}}, "simulated_growth": {"about": "Simulated every 25 °C. Growth is the metal's atoms a nm² in the last cycle, and counts from 0.15. It's unlimited, as in chemical vapour deposition, if it's over 30 or if a dose of the precursor by itself still deposits over a quarter as much after 200 to 1,900 s of it, on the shared steps, which lack any traps or routes that this cycle's add. That deposit may then still be changing, by tenfold or more. What one reactant deposits otherwise is named at about that share, and etching is a net loss of the metal. Such rates assume an endless supply of gas. Self-limited growth needn't be saturated, since the cycle may clear the residues that stop a reactant by itself. A window is where growth is self-limited, the metal's share of the deposit is within 9 at.% of the film's, the precursor doesn't go on depositing with its residues, and no foreign solid is named. One is named only if it's favoured at the end of every dose (in unlimited growth, of the precursor's), among the elements and the incomplete set of compounds, nearly all binary, that were calculated. The face also has to hold over one atom a nm² of each of its foreign elements, even if only in whole ligands, so a solid may be favoured within a window too. Of several, the one that gains most for each of its atoms is named, though another may be more stable. All four functionals put every checked deposition from a halide, a carbonyl or RuO4 too far uphill, by about half of its enthalpy's mean size, so a lack of growth, or etching, may be false even where they agree.", "doubt": "As the precursor lands, a ligand already lets go of much of its hold on the metal, so its binding includes that, and its first barriers aren't those of the whole molecule. Whether a search finds such a form is partly chance, and can make similar precursors' binding differ by over 2 eV. The precursor's carbon has no sink in the model's main runs, so any that stays shuts the face, and limits the growth by assumption. A lack of deposition by the precursor alone, or a window's upper end, is therefore no sign that it's stable. In the other limit, if its carbon can also become graphite with no barrier, which may be too easy, the precursor alone still stops up to 650 °C in rev-vdW-DF2. Other residues, or fragments that don't reach bare C, can still shut the face, so that is no sign of stability either. In r²SCAN+rVV10 the equations couldn't be integrated at some temperatures up to 400 °C, which count as giving no growth. Near or below the simulated amounts of O*, DFT's layers rebuild the face or react, so their saturation is unsure, and a real face may go on reacting.", "rev-vdW-DF2": {"outcomes": {"50 to 325 °C": "no growth of NiAl, with solid C favoured", "350 °C": "no growth of NiAl, with solid C favoured; the co-reactant by itself, from the clean face, goes on depositing its own metal", "375 to 450 °C": "the cycles deposit an excess of the co-reactant's metal, with solid C favoured; the co-reactant by itself, from the clean face, goes on depositing its own metal", "475 to 525 °C": "the equations couldn't be integrated", "550 to 600 °C": "the cycles deposit an excess of the co-reactant's metal, with solid C favoured; the co-reactant by itself, from the clean face, goes on depositing its own metal", "625 to 650 °C": "the equations couldn't be integrated"}, "°C": [100, 150, 200, 250, 300, 350, 400], "Ni in a cycle": [0, 0, 0.013, 0, 0, 0, 0], "Al in a cycle": [0, 0, 0.014, 0.022, 0.037, 0.36, 3.6], "Ni from the precursor alone, with no sink for its carbon": [-0.024, 0, 0, 0, 0, 0, 0], "Ni from the precursor alone, if its residues can form solids, and its carbon graphite, with no barrier": [-0.024, 0, 0, 0, 0, 0, 0], "atoms from Al(CH3)3 alone, in one dose after a long exposure of the clean face": [0, 0, 0, 0.02, 0.023, 0.36, 3.6], "still_changing_in_the_last_cycle": "225, 300 to 325 and 550 to 600 °C", "C left in broken ligands by its first dose": [11, 10, 10, 9.8, 9.5, 9.0, 8.5], "at_350_°C_where_the_cycles_give_no_growth": {"left_on_each_nm2": {"Al*": 11, "O*": 6.3, "Al(CH3)*": 5.9, "CHCCHCC*": 1.8}}}, "r²SCAN+rVV10": {"outcomes": {"50 to 250 °C": "no growth of NiAl, with solid C favoured", "275 to 300 °C": "no growth of NiAl, with solid C favoured; the co-reactant by itself, from the clean face, goes on depositing its own metal", "325 °C": "the cycles deposit an excess of the co-reactant's metal, with solid C favoured; the co-reactant by itself, from the clean face, goes on depositing its own metal", "350 °C": "the equations couldn't be integrated", "375 to 475 °C": "the cycles deposit an excess of the co-reactant's metal, with solid C favoured; the co-reactant by itself, from the clean face, goes on depositing its own metal", "500 °C": "the equations couldn't be integrated", "525 °C": "the cycles deposit an excess of the co-reactant's metal, with solid C favoured; the co-reactant by itself, from the clean face, goes on depositing its own metal", "550 °C": "the equations couldn't be integrated", "575 °C": "the cycles deposit an excess of the co-reactant's metal, with solid C favoured; the co-reactant by itself, from the clean face, goes on depositing its own metal", "600 °C": "the equations couldn't be integrated", "625 to 650 °C": "the cycles deposit an excess of the co-reactant's metal, with solid C favoured; the co-reactant by itself, from the clean face, goes on depositing its own metal"}, "°C": [100, 150, 200, 250, 300, 400], "Ni in a cycle": [0.012, 0, 0, 0, 0, 0], "Al in a cycle": [0.013, 0, 0.013, 0.042, 0.79, 64], "Ni from the precursor alone, with no sink for its carbon": [0, 0, 0, 0, 0, 0], "Ni from the precursor alone, if its residues can form solids, and its carbon graphite, with no barrier": [0, 0, 0, 0, 0, 0], "atoms from Al(CH3)3 alone, in one dose after a long exposure of the clean face": [0, 0, 0.013, 0.024, 0.78, 63], "still_changing_in_the_last_cycle": "125, 200, 475, 525, 575 and 650 °C", "earlier_cycles_that_did_grow_where_the_last_doesn't,_if_ten_or_more": {"150 °C": 10}, "C left in broken ligands by its first dose": [12, 12, 10, 9.0, 8.8, 8.3], "at_300_°C_where_the_cycles_give_no_growth": {"left_on_each_nm2": {"Al*": 9.1, "O*": 6.6, "Al(CH3)*": 6.2, "CHCCHCC*": 1.7}}}, "optB88-vdW": {"outcomes": {"50 to 75 °C": "no growth of NiAl, with solid Al2O3 favoured", "100 to 325 °C": "no growth of NiAl, with solid C favoured", "350 to 375 °C": "no growth of NiAl, with solid C favoured; the co-reactant by itself, from the clean face, goes on depositing its own metal", "400 to 475 °C": "the cycles deposit an excess of the co-reactant's metal, with solid C favoured; the co-reactant by itself, from the clean face, goes on depositing its own metal", "500 to 525 °C": "the equations couldn't be integrated", "550 to 575 °C": "the cycles deposit an excess of the co-reactant's metal, with solid C favoured; the co-reactant by itself, from the clean face, goes on depositing its own metal", "600 to 625 °C": "the equations couldn't be integrated", "650 °C": "the cycles deposit an excess of the co-reactant's metal, with solid C favoured; the co-reactant by itself, from the clean face, goes on depositing its own metal"}, "°C": [100, 150, 200, 250, 300, 350, 400], "Ni in a cycle": [0, 0, 0.008, 0, 0, 0, 0], "Al in a cycle": [0, 0, 0.0081, 0.028, 0.031, 0.28, 2.9], "Ni from the precursor alone, with no sink for its carbon": [0, 0, 0, 0, 0, 0, 0], "Ni from the precursor alone, if its residues can form solids, and its carbon graphite, with no barrier": [0, 0, 0, 0, 0, 0, 0], "atoms from Al(CH3)3 alone, in one dose after a long exposure of the clean face": [0, 0, 0, 0.0066, 0.028, 0.28, 2.8], "still_changing_in_the_last_cycle": "75, 225, 275 to 325, 475, 550 to 575 and 650 °C", "earlier_cycles_that_did_grow_where_the_last_doesn't,_if_ten_or_more": {"250 °C": 12}, "C left in broken ligands by its first dose": [11, 11, 6.9, 6.0, 5.9, 5.4, 5.6], "at_375_°C_where_the_cycles_give_no_growth": {"left_on_each_nm2": {"Al*": 9.8, "O*": 8.6, "Al(CH3)*": 6.0, "CHCCHCC*": 1.1}}}, "RPBE": {"outcomes": {"50 to 275 °C": "no growth of NiAl, with solid C favoured", "300 °C": "no growth of NiAl, with solid C favoured; the co-reactant by itself, from the clean face, goes on depositing its own metal", "325 to 500 °C": "the cycles deposit an excess of the co-reactant's metal, with solid C favoured; the co-reactant by itself, from the clean face, goes on depositing its own metal", "525 °C": "the equations couldn't be integrated", "550 to 575 °C": "the cycles deposit an excess of the co-reactant's metal, with solid C favoured; the co-reactant by itself, from the clean face, goes on depositing its own metal", "600 to 625 °C": "the equations couldn't be integrated", "650 °C": "the cycles deposit an excess of the co-reactant's metal, with solid C favoured; the co-reactant by itself, from the clean face, goes on depositing its own metal"}, "°C": [100, 150, 200, 250, 300, 350, 400], "Ni in a cycle": [0, 0.0052, 0, 0, 0, 0, 0], "Al in a cycle": [0, 0.0053, 0.012, 0.011, 0.32, 3.1, 13], "Ni from the precursor alone, with no sink for its carbon": [0, 0, 0, 0, 0, 0, 0], "Ni from the precursor alone, if its residues can form solids, and its carbon graphite, with no barrier": [0, 0, 0, 0, 0, 0, 0], "atoms from Al(CH3)3 alone, in one dose after a long exposure of the clean face": [0.0066, 0, 0.0058, 0.0091, 0.27, 1.8, 9.5], "still_changing_in_the_last_cycle": "200 to 225, 275, 425, 550 to 575 and 650 °C", "earlier_cycles_that_did_grow_where_the_last_doesn't,_if_ten_or_more": {"225 °C": 10}, "C left in broken ligands by its first dose": [11, 6.4, 4.5, 3.1, 3.3, 2.4, 0.92], "at_300_°C_where_the_cycles_give_no_growth": {"left_on_each_nm2": {"O*": 10, "Al*": 9.7, "Al(CH3)*": 4.3, "C*": 0.71}, "most_limiting_step": "None was confirmed. Making 2 CH2* → C2H4* ten times faster both ways raises the growth a few cycles later from 6.8e-09 to 1.1e-07, the most of 4 tried that pile up no residue, but that gain fades. Over the last 20 of 200 more cycles the mean growth is 1.5e-08 with that haste, and 1.2e-08 without. No other step was followed so long."}}, "rev-vdW-DF2, if every adsorbate crowds every other": {"50 to 325 °C": "no growth of NiAl, with solid C favoured", "350 to 425 °C": "no growth of NiAl, with solid C favoured; the co-reactant by itself, from the clean face, goes on depositing its own metal", "450 to 475 °C": "no growth of NiAl, with solid C favoured", "500 to 575 °C": "no growth of NiAl, with solid Al2O3 favoured", "600 °C": "no growth of NiAl, with solid C favoured", "625 °C": "no growth of NiAl, with solid Al2O3 favoured; the co-reactant by itself, from the clean face, goes on depositing its own metal", "650 °C": "the cycles deposit an excess of the co-reactant's metal, with solid C favoured; the co-reactant by itself, from the clean face, goes on depositing its own metal"}}, "one_simulated_cycle": {"about": "Cycle 100 of rev-vdW-DF2's simulation at 400 °C, on each nm². Only the largest amounts are given.", "doses": [{"dose": "Ni(acac)2", "gases_given_off_less_taken_up": {"Al(CH3)3(g)": 0.062, "CH3(g)": 0.017, "H2(g)": 0.0091, "CO(g)": 0.0083}, "left_after_its_purge": {"Al*": 10, "Al(CH3)*": 4.7, "O*": 3.0, "C*": 2.3, "CHCCHCC*": 1.9}, "change_in_solids": {"Al(s)": 0.15}}, {"dose": "Al(CH3)3", "gases_given_off_less_taken_up": {"CH3(g)": 11, "Al(CH3)3(g)": -3.7, "H2(g)": 0.13, "CO(g)": 0.047}, "left_after_its_purge": {"Al*": 10, "Al(CH3)*": 4.9, "O*": 2.9, "C*": 2.4, "CHCCHCC*": 1.9}, "change_in_solids": {"Al(s)": 3.5}}], "atoms_still_piling_up_in_each_cycle": {"C": 0.05, "H": 0.011}}, "simulated_window_up_to_400_°C": {"rev-vdW-DF2": "none", "r²SCAN+rVV10": "none", "optB88-vdW": "none", "RPBE": "none", "agreement": "No functional has one.", "rev-vdW-DF2, if every adsorbate crowds every other": "none"}}